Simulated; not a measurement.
{"formula": "Sc5Ni4Pd", "space_group": "P4/mmm", "property": "relaxed structure and formation energy", "method": {"name": "r²SCAN", "program": "dft", "known_error": "On alloys and other crystals with few anions or none in our tests, it missed measured formation enthalpies by 0.05 eV per atom and volumes by 1.5% on average. Its competing phases and elements may have used any of our builds. Put on one zero, their energies agreed within 0.13 meV per atom in nine of ten, but about one magnetic run in fifty ended in another state."}, "notes": ["A learned potential took the relaxation's first steps, and DFT finished it. No distortion of lower symmetry was looked for, except any that an order of spins or orbitals brings, so the crystal may be unstable against one.", "The hull is built from a list of measured and predicted phases of these elements, in the same method. Most of those were relaxed by a learned potential and then loosely by DFT, which in a few left the potential's cell as it was.", "In our tests the cohesive energies of 22 transition metals missed by 0.4 eV per atom on average, and a compound carries its elements' errors in proportion.", "The states at the Fermi level are averaged over about 0.1 eV.", "A label such as Sc1 counts that element's sites, in the structure's order.", "The formation energy is relative to hcp Sc (ferromagnetic in r²SCAN, unlike the real metal; the moments lower that metal by about 40 meV per Sc atom), ferromagnetic fcc Ni and fcc Pd (ferromagnetic in r²SCAN, unlike the real metal; the moments lower that metal by about 10 meV per Pd atom).", "Our list of phases has no other structure of this formula, so none was compared."], "values": {"formation_energy_eV_per_atom": -0.552, "energy_above_hull_meV_per_atom": 2, "cohesive_energy_eV_per_atom": 4.84, "band_gap_eV": 0.0, "states_at_fermi_level_per_eV_per_atom": 0.64, "unenhanced_sommerfeld_coefficient_mJ_per_K2_per_mol_of_atoms": 1.51, "density_g_per_cm3": 5.86, "volume_Å3_per_atom": 16.04, "magnetic_order": "none", "dimensions_of_bonding": 3, "is_polar": false, "nearest_neighbours_Å": {"Sc–Ni": 2.73, "Sc–Pd": 2.83}, "neighbours": {"Sc1": "8 Ni at 2.73 Å and 6 Sc (2 at 3.13 and 4 at 3.17 Å)", "Sc2": "8 Ni at 2.74 Å and 6 Sc (2 at 3.13 and 4 at 3.17 Å)", "Sc3": "4 Ni at 2.73 Å, 4 Pd at 2.83 Å and 6 Sc (1 at 3.13, 4 at 3.17 and 1 at 3.47 Å)", "Ni1": "8 Sc (4 at 2.73 and 4 at 2.74 Å) and 6 Ni (1 at 3.11, 1 at 3.14 and 4 at 3.17 Å)", "Ni2": "8 Sc (4 at 2.73 and 4 at 2.74 Å) and 5 Ni (1 at 3.14 and 4 at 3.17 Å)", "Pd": "8 Sc at 2.83 Å and 4 Pd at 3.17 Å"}, "shortest_distances_of_other_pairs_Å": {"Ni–Pd": 3.29}, "lowest_mixture_of_other_formulas": [{"formula": "ScNi", "space_group": "Pm-3m", "share_of_atoms": 0.8, "formation_energy_eV_per_atom": -0.466, "structure_is_from": "the Materials Project"}, {"formula": "ScPd", "space_group": "Pm-3m", "share_of_atoms": 0.2, "formation_energy_eV_per_atom": -0.908, "structure_is_from": "the Materials Project"}], "energy_above_that_mixture_meV_per_atom": 2}, "structure": {"cell": {"a": 3.168, "c": 15.981}, "sites": [["Sc", "1a", 0, 0, 0], ["Sc", "2g", 0, 0, 0.1957], ["Sc", "2g", 0, 0, 0.3913], ["Ni", "2h", 0.5, 0.5, 0.0975], ["Ni", "2h", 0.5, 0.5, 0.2941], ["Pd", "1d", 0.5, 0.5, 0.5]], "relaxed_in": "r²SCAN", "before_relaxation": {"source": "a calculated one from the Alexandria database", "space_group": "P4/mmm", "cell": {"a": 3.167, "c": 16.343}, "sites": [["Sc", "1a", 0, 0, 0], ["Sc", "2g", 0, 0, 0.1961], ["Sc", "2g", 0, 0, 0.3923], ["Ni", "2h", 0.5, 0.5, 0.0981], ["Ni", "2h", 0.5, 0.5, 0.295], ["Pd", "1d", 0.5, 0.5, 0.5]]}}, "notes_on_the_results": {"notes": ["The relaxed crystal is itself among the listed phases, one from Alexandria.", "No lower state came from starting with parallel or opposed spins."]}, "run_times": {"relaxation_and_ground_state": ["The learned potential PET-OMat, first guess at the structure, which DFT may not use (10 atoms): 10 s on 4 vCPUs (AMD EPYC).", "r²SCAN single point, 9 runs (10 atoms): from 14 s (256 k-points, light settings) to 33 s (256 k-points, spin-polarised, light settings) on 4 vCPUs (AMD EPYC), summing to 3.5 min.", "r²SCAN single point, 2 runs (20 atoms, 128 k-points, spin-polarised, light settings): 12 to 18 s each on 16 vCPUs (AMD EPYC).", "r²SCAN relaxation, 2 runs (10 atoms): 16 s (576 k-points, 4 steps) and 17 s (288 k-points, 5 steps) on 16 vCPUs (AMD EPYC).", "r²SCAN single point with band energies (10 atoms, 288 k-points, bands at 162 k-points): 9 s on 16 vCPUs (AMD EPYC).", "Together these used 34 vCPU-minutes."]}}